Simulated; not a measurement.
{"formula": "RbTiIO6", "space_group": "P312", "property": "orbital make-up of the electronic states", "method": {"name": "r²SCAN, with Löwdin's projections of the states", "program": "our DFT code", "known_error": "In our tests on 61 crystals, our DFT code and VASP agreed within 0.05 eV on a centre and 1 point on a share nine times in ten, but another choice of orbitals often changes a share by 10 to 60% of itself, and typically moves a centre by 0.1 eV, or by 0.3 for an early metal's d and 0.7 for a metal's p."}, "notes": ["Our DFT code projects the states on free atoms' orbitals, made orthogonal by Löwdin's method, and our own script averages over energy, so counts and shares are approximate.", "A shell's centre is the mean energy of the middle 80% of its filled states, over all its element's atoms, and its marks are the means around their 10% and 90% points. Its count includes its share of the bonds, so a formally empty shell has one too.", "What a shell has below the lowest energy that is counted, as in the 2s bands of N, O and F, is left out, so its count can be short.", "Energies are from the valence-band top, and states are counted down to −12 eV, or −17 for Rb 4p. A shell may have gaps between its marks, so its centre is a mean and needn't be a level. Weight in a distant band can pull a mark far out, and the centre too.", "The shares of the highest filled and the lowest empty state are means over any states that are degenerate with them. Those within 0.3 eV can differ, since a flatter band nearby can outweigh that state.", "The rest of the states lies in shells that aren't named, such as most elements' outer s, or in no orbital, as between the atoms. Most metals' empty p shells aren't projected on, so their neighbours' counts and shares take in part of that weight.", "These states are calculated without spin–orbit coupling, which would split I 5p and Rb 4p.", "The remaining notes are on the crystal's structure and ground state.", "The gap in r²SCAN is typically 20 to 30% too narrow, by our tests."], "values": {"filled_shells": {"Rb 4p": {"electrons_per_atom": 6.0, "centre_eV": -7.53, "lower_mark_eV": -7.6, "upper_mark_eV": -7.2}, "Ti 3d": {"electrons_per_atom": 1.9, "centre_eV": -2.54, "lower_mark_eV": -5.5, "upper_mark_eV": -0.8}, "I 5p": {"electrons_per_atom": 1.4, "centre_eV": -5.58, "lower_mark_eV": -5.8, "upper_mark_eV": -4.8}, "O 2p": {"electrons_per_atom": 4.9, "centre_eV": -1.89, "lower_mark_eV": -5.1, "upper_mark_eV": -0.3}}, "shares_within_0.3_eV_of_the_valence_band_top_percent": {"O 2p": 97, "Ti 3d": 1, "the rest": 2}, "shares_within_0.3_eV_of_the_conduction_band_bottom_percent": {"Ti 3d": 49, "O 2p": 27, "the rest": 24}, "shares_of_the_highest_filled_state_percent": {"O 2p": 98, "the rest": 2}, "shares_of_the_lowest_empty_state_percent": {"Ti 3d": 46, "O 2p": 26, "the rest": 27}}, "structure": {"cell": {"a": 5.178, "c": 6.319}, "sites": [["Rb", "1a", 0, 0, 0], ["Ti", "1d", "1/3", "2/3", 0.5], ["I", "1f", "2/3", "1/3", 0.5], ["O", "6l", 0.3944, 0.0123, 0.6699]], "relaxed_in": "r²SCAN", "starting_structure": "a calculated one, made by putting other elements into a structure from the Materials Project or the Crystallography Open Database and relaxing it with the learned potential PET-OMat"}, "ground_state": {"method": "r²SCAN", "program": "our DFT code", "energy_above_hull_meV_per_atom": 22, "magnetic_order": "none"}, "notes_on_the_results": {"notes": ["The highest energy at which Rb 4p holds most of the states is −7.34 eV, and the next band begins 1.45 eV above that."]}, "run_times": {"this_property": ["Our DFT code, r²SCAN single point with density of states (9 atoms, 144 k-points, 1,521-point k-mesh for the density of states): 12 s on 16 vCPUs (Intel Xeon)."]}}